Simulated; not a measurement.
{"formula": "Ba2SrTe3", "space_group": "Immm", "property": "spin–orbit splittings at the band edges", "method": {"name": "r²SCAN with spin–orbit coupling", "program": "dft", "known_error": "In our tests on 11 semiconductors with no atom heavier than tellurium, r²SCAN's split-off energies were typically 5% under the measured ones (in Carrier and Wei, arXiv:cond-mat/0403409), while its gaps are usually too narrow, and its spin splittings have had only one test against measurement (Sakano et al., arXiv:1205.3005)."}, "notes": ["The bands, and so the gap, were made self-consistent with spin–orbit coupling, with no atom moved.", "The crystal has an inversion, which with time reversal keeps every level twofold, so no band's spins are split.", "Coordinates of k are in the reciprocal axes of the conventional cell.", "The remaining notes are on the crystal's structure and ground state.", "The gap in r²SCAN+rVV10 is typically 20 to 30% too narrow, by our tests.", "With spin–orbit coupling a gap in r²SCAN+rVV10 is usually too narrow, so it needn't be nearer the real one than the gap without."], "values": {"r²SCAN_gap_without_the_coupling_eV": 1.99, "r²SCAN_gap_with_the_coupling_eV": 1.73, "valence_top_at": "Γ", "conduction_bottom_at": "zone-boundary point k = (0, 0, 1)", "valence_spin_splitting_meV": 0, "valence_spin_splitting_coefficient_α_eV_Å": 0, "conduction_spin_splitting_meV": 0, "conduction_spin_splitting_coefficient_α_eV_Å": 0}, "structure": {"cell": {"a": 4.873, "b": 6.917, "c": 14.644}, "sites": [["Ba", "4i", 0, 0, 0.3322], ["Sr", "2a", 0, 0, 0], ["Te", "2d", 0.5, 0, 0.5], ["Te", "4j", 0.5, 0, 0.1593]], "relaxed_in": "r²SCAN+rVV10", "starting_structure": "a calculated one from the Alexandria database"}, "ground_state": {"method": "r²SCAN+rVV10", "program": "dft", "energy_above_hull_meV_per_atom": 11, "magnetic_order": "none"}, "notes_on_the_results": {"notes": ["Without the coupling, the valence edge at Γ has three levels within 6.4 meV. With it, the second pair of levels there lies 5.1 meV lower than the first, and the third 835 meV lower. The closest fit to one threefold level has a split-off energy of 832 meV. That doesn't count as a value, since without the coupling another level lies 864 meV lower, and the coupling here may be strong enough to mingle the two.", "Without the coupling, the conduction edge isn't a threefold level that lies clear of the other bands, so it gets no split-off energy."]}, "run_times": {"this_property": ["r²SCAN single point, 2 runs (6 atoms): 9 s (48 k-points) and 11 s (160 k-points) on 4 vCPUs (AMD EPYC).", "r²SCAN single point with band energies, 5 runs (6 atoms, 48 k-points): from 8 s (bands at 17 k-points) to 12 s (bands at 42 k-points) on 4 vCPUs (AMD EPYC), summing to 45 s.", "r²SCAN+SOC single point with band energies (6 atoms, 48 k-points, with a search for the band edges over many further k-points): 12 s on 16 vCPUs (AMD EPYC).", "Together these used 7.5 vCPU-minutes."]}}